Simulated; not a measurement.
{"formula": "LaNi4Al", "space_group": "Cmmm", "property": "relaxed structure and formation energy", "method": {"name": "r²SCAN", "program": "dft", "known_error": "On alloys and other crystals with few anions or none in our tests, it missed measured formation enthalpies by 0.05 eV per atom and volumes by 1.5% on average. Its competing phases and elements may have used any of our builds. Put on one zero, their energies agreed within 0.13 meV per atom in nine of ten, but about one magnetic run in fifty ended in another state."}, "notes": ["A learned potential took the relaxation's first steps, and DFT finished it. No distortion of lower symmetry was looked for, except any that an order of spins or orbitals brings, so the crystal may be unstable against one.", "The hull is built from a list of measured and predicted phases of these elements, in the same method. Most of those were relaxed by a learned potential and then loosely by DFT, which in a few left the potential's cell as it was.", "In our tests the cohesive energies of 22 transition metals missed by 0.4 eV per atom on average, and a compound carries its elements' errors in proportion.", "The states at the Fermi level are averaged over about 0.1 eV.", "A label such as Ni1 counts that element's sites, in the structure's order.", "The formation energy is relative to double hcp La, ferromagnetic fcc Ni and fcc Al.", "The relaxed crystal is itself among the listed phases, one from the Materials Project."], "caution": "Some of these results are doubtful; see the notes after them.", "structure": {"cell": {"a": 5.155, "b": 8.471, "c": 4.024}, "sites": [["La", "2a", 0, 0, 0], ["Ni", "4f", 0.25, 0.25, 0.5], ["Ni", "4i", 0, 0.3307, 0], ["Al", "2c", 0.5, 0, 0.5]], "relaxed_in": "r²SCAN", "before_relaxation": {"source": "a calculated one from the Materials Project", "space_group": "Cmmm", "cell": {"a": 5.151, "b": 8.449, "c": 4.026}, "sites": [["La", "2a", 0, 0, 0], ["Ni", "4f", 0.25, 0.25, 0.5], ["Ni", "4i", 0, 0.3306, 0], ["Al", "2c", 0.5, 0, 0.5]]}}, "values": {"formation_energy_eV_per_atom": -0.419, "energy_above_hull_meV_per_atom": 0, "cohesive_energy_eV_per_atom": 4.77, "band_gap_eV": 0.0, "states_at_fermi_level_per_eV_per_atom": 0.37, "unenhanced_sommerfeld_coefficient_mJ_per_K2_per_mol_of_atoms": 0.88, "density_g_per_cm3": 7.57, "volume_Å3_per_atom": 14.64, "magnetic_order": "none", "dimensions_of_bonding": 3, "is_polar": false, "nearest_neighbours_Å": {"Ni–Al": 2.47, "La–Ni": 2.8}, "neighbours": {"La": "14 Ni (2 at 2.80, 4 at 2.95 and 8 at 3.19 Å), 4 Al at 3.27 Å and 2 La at 4.02 Å", "Ni1": "2 Al at 2.48 Å, 6 Ni (4 at 2.49 and 2 at 2.58 Å) and 4 La at 3.19 Å [icosahedron]", "Ni2": "2 Al at 2.47 Å, 7 Ni (4 at 2.49, 1 at 2.87 and 2 at 2.92 Å) and 3 La (1 at 2.80 and 2 at 2.95 Å)", "Al": "8 Ni (4 at 2.47 and 4 at 2.48 Å) and 4 La at 3.27 Å [icosahedron]"}, "lowest_mixture_of_other_formulas": [{"formula": "La7Ni16", "space_group": "I-42m", "share_of_atoms": 0.529, "formation_energy_eV_per_atom": -0.278, "structure_is_from": "the Materials Project"}, {"formula": "Ni5Al3", "space_group": "Cmmm", "share_of_atoms": 0.437, "formation_energy_eV_per_atom": -0.559, "structure_is_from": "the Materials Project"}, {"formula": "La2Ni9Al", "space_group": "Cmmm", "share_of_atoms": 0.035, "formation_energy_eV_per_atom": -0.323, "structure_is_from": "the Materials Project"}], "energy_above_that_mixture_meV_per_atom": -17}, "measured": ["Measured on LaNi4Al (alloy, P6/mmm): formation enthalpy -283.2 kJ/mol, or -0.4892 eV/atom (298.15 K, solution calorimetry in HCl).", "Measured on LaNi4Al (P6/mmm): formation enthalpy -0.4263 eV/atom (298 K).", "Measured on LaNi4Al (alloy, P6/mmm): formation enthalpy -283.2 kJ/mol (298.15 K, solution calorimetry in HCl)."], "notes_on_the_results": {"notes": ["Learned potentials relaxed some other structures of this formula and put them higher, and DFT didn't calculate them, so one may still be lower. The nearest is in space group P-6m2, and is estimated to lie about 55 meV per atom higher.", "No lower state came from starting with parallel spins."]}, "run_times": {"relaxation_and_ground_state": ["The learned potential PET-OMat, first guess at the structure, which DFT may not use (6 atoms): 6 s on 4 vCPUs (Intel Xeon).", "r²SCAN single point, 5 runs (6 atoms): from 7 s (360 k-points, light settings) to 15 s (960 k-points) on 4 vCPUs (AMD EPYC), summing to 57 s.", "r²SCAN relaxation (6 atoms, 420 k-points, 4 steps): 16 s on 4 vCPUs (AMD EPYC).", "r²SCAN single point with band energies (6 atoms, 512 k-points, bands at 393 k-points): 11 s on 16 vCPUs (AMD EPYC).", "Together these used 8.2 vCPU-minutes."]}}